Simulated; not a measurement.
{"formula": "LaZnSn", "space_group": "P6_3/mmc", "property": "relaxed structure and formation energy", "method": {"name": "r²SCAN", "program": "dft", "known_error": "On alloys and other crystals with few anions or none in our tests, it missed measured formation enthalpies by 0.05 eV per atom and volumes by 1.5% on average. Its competing phases and elements may have used any of our builds. Put on one zero, their energies agreed within 0.13 meV per atom in nine of ten, but about one magnetic run in fifty ended in another state."}, "notes": ["A learned potential took the relaxation's first steps, and DFT finished it. No distortion of lower symmetry was looked for, except any that an order of spins or orbitals brings, so the crystal may be unstable against one.", "The values with spin–orbit coupling rest on a further run, with no atom moved. All the others leave it out.", "The hull is built from a list of measured and predicted phases of these elements, in the same method. Most of those were relaxed by a learned potential and then loosely by DFT, which in a few left the potential's cell as it was.", "The states at the Fermi level are averaged over about 0.1 eV.", "A crystal with this formula and space group has been made, but this one began from another, predicted structure, and needn't have the same arrangement of atoms.", "The formation energy is relative to double hcp La, hcp Zn and grey Sn.", "r²SCAN puts grey tin, the reference for Sn, about 0.1 eV per atom too far below white tin, the metal (against the real difference in Mehl et al., arXiv:2010.07168). So a metal's formation energy can be about 0.1 eV too high for each Sn atom, as our fit to measured intermetallics also finds, with a wide scatter. That changes its energy above the hull only where elemental Sn is a competing phase."], "values": {"formation_energy_eV_per_atom": -0.724, "energy_above_hull_meV_per_atom": 45, "cohesive_energy_eV_per_atom": 3.61, "band_gap_eV": 0.0, "states_at_fermi_level_per_eV_per_atom": 0.65, "unenhanced_sommerfeld_coefficient_mJ_per_K2_per_mol_of_atoms": 1.54, "density_g_per_cm3": 6.77, "volume_Å3_per_atom": 26.39, "magnetic_order": "none", "formation_energy_with_spin_orbit_eV_per_atom": -0.727, "band_gap_with_spin_orbit_eV": 0.0, "states_at_fermi_level_with_spin_orbit_per_eV_per_atom": 0.65, "dimensions_of_bonding": 3, "is_polar": false, "nearest_neighbours_Å": {"Zn–Sn": 2.6, "La–Zn": 3.44}, "neighbours": {"La": "6 Zn at 3.44 Å and 6 Sn at 3.44 Å", "Zn": "3 Sn at 2.60 Å and 6 La at 3.44 Å", "Sn": "3 Zn at 2.60 Å and 6 La at 3.44 Å"}, "lowest_mixture_of_other_formulas": [{"formula": "La2Zn5Sn", "space_group": "Cmcm", "share_of_atoms": 0.533, "formation_energy_eV_per_atom": -0.521, "structure_is_from": "the Materials Project"}, {"formula": "La3Sn4", "space_group": "Cmcm", "share_of_atoms": 0.467, "formation_energy_eV_per_atom": -0.861, "structure_is_from": "the Materials Project"}], "energy_above_that_mixture_meV_per_atom": -45}, "structure": {"cell": {"a": 4.504, "c": 9.016}, "sites": [["La", "2a", 0, 0, 0], ["Zn", "2c", "1/3", "2/3", 0.25], ["Sn", "2d", "1/3", "2/3", 0.75]], "relaxed_in": "r²SCAN", "before_relaxation": {"source": "a calculated one from the Alexandria database", "space_group": "P6_3/mmc", "cell": {"a": 4.55, "c": 8.862}, "sites": [["La", "2a", 0, 0, 0], ["Zn", "2c", "1/3", "2/3", 0.25], ["Sn", "2d", "1/3", "2/3", 0.75]]}}, "notes_on_the_results": {"notes": ["The crystal lies 45 meV per atom above another structure of this formula, one from the Materials Project in space group P6_3/mmc too but with its atoms arranged differently. That structure has a formation energy of −0.770 eV per atom and 26.3 Å³ per atom, and is listed with 12 atoms in its primitive cell. On its own mesh of k-points, that structure's gap is zero in r²SCAN.", "No lower state came from starting with parallel or opposed spins. The first, coarse run had moments, which died in the relaxation."]}, "run_times": {"relaxation_and_ground_state": ["The learned potential PET-MAD, first guess at the structure, which DFT may not use (6 atoms): 10 s on 4 vCPUs (AMD EPYC).", "r²SCAN single point, 8 runs: from 9 s (6 atoms, 256 k-points, light settings) to 36 s (12 atoms, 128 k-points, spin-polarised, light settings) on 4 vCPUs (Intel Xeon), summing to 2.4 min.", "r²SCAN single point, 2 runs (12 atoms, 128 k-points, spin-polarised, light settings): 12 to 13 s each on 16 vCPUs (Intel Xeon).", "r²SCAN relaxation, 2 runs (6 atoms, 320 k-points, spin-polarised, 5 steps): 16 to 17 s each on 16 vCPUs (Intel Xeon).", "r²SCAN single point with band energies (6 atoms, 405 k-points, bands at 147 k-points): 23 s on 4 vCPUs (Intel Xeon).", "r²SCAN single point with density of states (6 atoms, 196 k-points, 1,568-point k-mesh for the density of states): 16 s on 4 vCPUs (Intel Xeon).", "r²SCAN+SOC single point with density of states (6 atoms, 196 k-points, 1,568-point k-mesh for the density of states): 21 s on 16 vCPUs (Intel Xeon).", "Together these used 34 vCPU-minutes."]}}